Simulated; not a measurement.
{"material": "amorphous BeHfO₃ on InGaAs₂", "family": "amorphous insulators on silicon, germanium and other cubic channels", "design": {"channel": "InGaAs2", "host": "Hf", "guest": "Be", "share": 0.5, "nitrogen": 0}, "what": "one periodic stack of amorphous BeHfO₃ and InGaAs₂(001), with two interfaces", "formula": "Be32Ga24Hf32In24As40O108", "method": "A stack is periodic, with two abrupt interfaces on InGaAs₂(001), and has no native oxide, interlayer, hydrogen or fixed charge. Both of the channel's faces end in Ga and In. The insulator has just enough extra anions to take the electrons of the faces' cut bonds. The channel is an unstrained, ordered cell of eight atoms, and not a random alloy. The insulator was melted and quenched between the faces by the learned potential PET-MAD, with every mass set to 25 u, under restraints that keep the channel whole, its back bonds free of anions, the anions apart and the film unpolarised. Then r²SCAN relaxed it for up to about eight steps at one k-point, with the channel's inner planes held, and lined up the two sides by the potentials at their atoms. The insulator's edges are medians over 6 cells of the glass alone, which PET-MAD quenched and r²SCAN relaxed. They are from PBE0 with 1/ε∞ of exact exchange, in one snapshot of PET-MAD's zero-point and 300 K vibrations. The channel's edges are HSE06's at r²SCAN's lattice, with the valence edge raised as spin–orbit coupling raises r²SCAN's. The code is our DFT code, but for the channel's lattice and spin–orbit shift and the glass's ε∞, which are VASP's.", "check_against_measurements": {"summary": "This method failed its check, against internal photoemission from one group on 12 channels and photoemission from seven groups on silicon. Between channels, a change in the insulator's conduction edge over the channel's valence edge was 0.68 eV off (root mean square), where 0.5 was allowed and predicting no change gives 0.70. A change of insulator was 0.69 eV off for electrons, against 0.64, and 0.87 for holes, against 0.92. Without silica, both were about twice as far off as predicting no change. Against internal photoemission, the conduction edges of insulators other than silica lay 0.5 eV too low on silicon, on average, and 0.5 eV too high on germanium. Barriers for holes were 0.7 eV too high on average, and Al₂O₃'s and HfO₂'s on silicon 0.9 to 2.3 eV too high. Nine of the alloy channels weren't compared, SiGe among them. The channel's gap, which the barrier for electrons subtracts, is unchecked, as are the density, the permittivity and the bonds.", "properties": {}}, "caveats": ["The potential feels no long-range field, and it sets where the ions near the interface end up, and so the interface's dipole. Melting eight pairs again in r²SCAN moved their mean barriers by up to 0.7 eV, and the standard errors leave that out.", "A stack has a gap if r²SCAN gives it over 0.3 eV at its one k-point. The others are averaged in, and the mean is unsound if they are the majority.", "By our own rule, a cell is partly crystallised if its cations' strongest Bragg peak is over half a perfect crystal's. Glassy ones have 0.15 to 0.4 of it, and some lie between.", "The hybrid's gaps of these glasses can miss those of real films by about 2 eV either way. Silica's is 9.9 eV against a measured 8.9 (Afanas'ev and Stesmans, 2000)."], "against_photoemission": "This very pair wasn't compared. In the check's HfO₂ on InGaAs₂, the insulator's conduction edge over the channel's valence edge is within 0.1 eV of one group's measured value, and the barrier for holes is 0.55 eV above what follows from that group's gap of the insulator. This design may miss by another amount.", "this_stack": {"electron_barrier_ev": 3.143, "hole_barrier_ev": 2.881, "r2scan_gap_at_one_k_point_ev": 1.412}, "mean_of_all_stacks": {"electron_barrier_ev": 3.281, "hole_barrier_ev": 2.743, "percent_with_a_gap": 100.0}, "partly_crystallised": false, "strongest_bragg_peak_of_the_cations": 0.109, "mean_atom_of_the_channel_faces": {"bonds_to_insulator_anions": 2.062, "bonds_to_insulator_cations": 0.188, "bonds_along_the_face": 0.0, "share_with_under_four_bonds": 0.0}, "largest_force_left_ev_angstrom": 0.051, "quench_ps": 14.7, "structure_from_learned_potential": {"lattice_angstrom": [[11.782, 0.0, 0.0], [0.0, 11.782, 0.0], [0.0, 0.0, 31.18]], "sites_fractional": [["Ga", 0.9567, 0.9736, 0.4785], ["In", 0.2754, 0.2761, 0.4778], ["Ga", 0.9728, 0.4946, 0.4665], ["In", 0.2553, 0.7635, 0.4724], ["Ga", 0.479, 0.9809, 0.4719], ["In", 0.7673, 0.2603, 0.4751], ["Ga", 0.4794, 0.4953, 0.4704], ["In", 0.7688, 0.766, 0.46], ["As", 0.1182, 0.3757, 0.4291], ["As", 0.3774, 0.1256, 0.4278], ["As", 0.0999, 0.871, 0.4281], ["As", 0.3784, 0.6283, 0.4236], ["As", 0.6119, 0.3707, 0.4294], ["As", 0.8762, 0.1175, 0.4268], ["As", 0.6079, 0.8768, 0.4226], ["As", 0.8843, 0.6243, 0.4169], ["Ga", 0.0009, 0.2464, 0.3807], ["In", 0.2407, 0.9971, 0.3802], ["Ga", 0.0051, 0.7523, 0.3754], ["In", 0.2462, 0.4978, 0.3779], ["Ga", 0.4975, 0.2464, 0.3794], ["In", 0.746, 0.0003, 0.3768], ["Ga", 0.4982, 0.7475, 0.3768], ["In", 0.7407, 0.4919, 0.3771], ["As", 0.1151, 0.125, 0.3306], ["As", 0.385, 0.375, 0.3306], ["As", 0.1151, 0.625, 0.3306], ["As", 0.385, 0.875, 0.3306], ["As", 0.6151, 0.125, 0.3306], ["As", 0.885, 0.375, 0.3306], ["As", 0.6151, 0.625, 0.3306], ["As", 0.885, 0.875, 0.3306], ["Ga", 0.0, 0.0, 0.2834], ["In", 0.25, 0.25, 0.2834], ["Ga", 0.0, 0.5, 0.2834], ["In", 0.25, 0.75, 0.2834], ["Ga", 0.5, 0.0, 0.2834], ["In", 0.75, 0.25, 0.2834], ["Ga", 0.5, 0.5, 0.2834], ["In", 0.75, 0.75, 0.2834], ["As", 0.1151, 0.375, 0.2362], ["As", 0.385, 0.125, 0.2362], ["As", 0.1151, 0.875, 0.2362], ["As", 0.385, 0.625, 0.2362], ["As", 0.6151, 0.375, 0.2362], ["As", 0.885, 0.125, 0.2362], ["As", 0.6151, 0.875, 0.2362], ["As", 0.885, 0.625, 0.2362], ["Ga", 0.0, 0.25, 0.1889], ["In", 0.25, 0.0, 0.1889], ["Ga", 0.0, 0.75, 0.1889], ["In", 0.25, 0.5, 0.1889], ["Ga", 0.5, 0.25, 0.1889], ["In", 0.75, 0.0, 0.1889], ["Ga", 0.5, 0.75, 0.1889], ["In", 0.75, 0.5, 0.1889], ["As", 0.1151, 0.125, 0.1417], ["As", 0.385, 0.375, 0.1417], ["As", 0.1151, 0.625, 0.1417], ["As", 0.385, 0.875, 0.1417], ["As", 0.6151, 0.125, 0.1417], ["As", 0.885, 0.375, 0.1417], ["As", 0.6151, 0.625, 0.1417], ["As", 0.885, 0.875, 0.1417], ["Ga", 0.0013, 0.0034, 0.0947], ["In", 0.2476, 0.2485, 0.0917], ["Ga", 0.9991, 0.4956, 0.0903], ["In", 0.2425, 0.7545, 0.097], ["Ga", 0.5019, 0.0005, 0.0948], ["In", 0.7573, 0.2491, 0.092], ["Ga", 0.4938, 0.5082, 0.0993], ["In", 0.7539, 0.7468, 0.094], ["As", 0.1175, 0.3662, 0.0375], ["As", 0.3889, 0.119, 0.0452], ["As", 0.1181, 0.8815, 0.0479], ["As", 0.3772, 0.628, 0.0525], ["As", 0.6198, 0.3989, 0.0561], ["As", 0.9014, 0.1272, 0.0429], ["As", 0.6313, 0.8891, 0.0477], ["As", 0.8716, 0.616, 0.0423], ["Ga", 0.0195, 0.2253, 0.9837], ["In", 0.273, 0.9724, 0.9965], ["Ga", 0.983, 0.764, 0.0081], ["In", 0.2958, 0.4639, 0.0032], ["Ga", 0.5225, 0.259, 0.014], ["In", 0.7786, 0.9967, 0.9949], ["Ga", 0.4992, 0.7629, 0.0133], ["In", 0.69, 0.5356, 0.9935], ["O", 0.7884, 0.208, 0.87], ["Be", 0.2797, 0.6407, 0.8551], ["O", 0.7654, 0.7022, 0.9193], ["O", 0.8874, 0.3795, 0.4909], ["O", 0.6432, 0.2824, 0.7942], ["O", 0.4478, 0.048, 0.6881], ["O", 0.7129, 0.2599, 0.619], ["O", 0.7027, 0.013, 0.7744], ["Hf", 0.6616, 0.8002, 0.8788], ["O", 0.5864, 0.4562, 0.5938], ["O", 0.4607, 0.8955, 0.6311], ["O", 0.1241, 0.6879, 0.7486], ["O", 0.4307, 0.3533, 0.9811], ["Be", 0.0218, 0.9802, 0.7953], ["Be", 0.9137, 0.4305, 0.5383], ["O", 0.8723, 0.4425, 0.6776], ["Be", 0.5603, 0.1065, 0.6685], ["O", 0.6769, 0.7655, 0.6637], ["Be", 0.9985, 0.8406, 0.5978], ["Be", 0.1857, 0.7762, 0.5554], ["Be", 0.8342, 0.0307, 0.7868], ["O", 0.0412, 0.5562, 0.6287], ["O", 0.2458, 0.7362, 0.8215], ["Be", 0.3325, 0.892, 0.5423], ["O", 0.1874, 0.6675, 0.5228], ["Hf", 0.9242, 0.7985, 0.9158], ["Be", 0.7636, 0.2959, 0.575], ["Hf", 0.0401, 0.4077, 0.6656], ["O", 0.2044, 0.9354, 0.9379], ["Be", 0.4619, 0.9914, 0.8554], ["Hf", 0.4668, 0.2758, 0.8019], ["O", 0.5634, 0.9001, 0.8331], ["O", 0.4174, 0.6055, 0.6113], ["O", 0.8074, 0.2464, 0.7071], ["O", 0.1964, 0.131, 0.6134], ["O", 0.5581, 0.4703, 0.6789], ["O", 0.7972, 0.8981, 0.8847], ["Hf", 0.4102, 0.7892, 0.7949], ["Be", 0.8153, 0.7802, 0.6608], ["Hf", 0.2125, 0.8659, 0.8784], ["Be", 0.1176, 0.0367, 0.9232], ["Hf", 0.0988, 0.5987, 0.91], ["O", 0.9643, 0.5615, 0.5214], ["Hf", 0.5506, 0.327, 0.64], ["O", 0.3483, 0.9275, 0.8351], ["O", 0.7277, 0.2134, 0.5389], ["O", 0.4218, 0.6574, 0.8567], ["Be", 0.7842, 0.0003, 0.6652], ["O", 0.2634, 0.7092, 0.9051], ["O", 0.8778, 0.8534, 0.9773], ["O", 0.3083, 0.8088, 0.7438], ["Hf", 0.2588, 0.0894, 0.8175], ["O", 0.3965, 0.343, 0.605], ["Be", 0.196, 0.2278, 0.9143], ["O", 0.2934, 0.5699, 0.7444], ["O", 0.745, 0.5664, 0.6285], ["O", 0.74, 0.4433, 0.9383], ["O", 0.3315, 0.5138, 0.9395], ["Be", 0.153, 0.7672, 0.7865], ["Be", 0.4143, 0.0821, 0.7336], ["Hf", 0.793, 0.5427, 0.888], ["O", 0.4493, 0.399, 0.8473], ["O", 0.7563, 0.0789, 0.9364], ["O", 0.311, 0.7901, 0.5751], ["O", 0.9442, 0.6317, 0.885], ["O", 0.6128, 0.715, 0.5828], ["O", 0.8347, 0.1742, 0.7825], ["O", 0.554, 0.2498, 0.9094], ["O", 0.2016, 0.3657, 0.6456], ["O", 0.3292, 0.2393, 0.9072], ["O", 0.4605, 0.4175, 0.7605], ["O", 0.0359, 0.3969, 0.5603], ["O", 0.0991, 0.4738, 0.7847], ["O", 0.202, 0.5273, 0.8605], ["Hf", 0.1894, 0.939, 0.7217], ["Hf", 0.1623, 0.3109, 0.5845], ["O", 0.8426, 0.897, 0.6825], ["O", 0.9314, 0.9979, 0.7508], ["Be", 0.6055, 0.9341, 0.7863], ["O", 0.507, 0.5759, 0.5216], ["O", 0.0042, 0.2981, 0.8053], ["O", 0.2777, 0.2649, 0.8089], ["O", 0.0519, 0.4622, 0.9355], ["Hf", 0.1548, 0.3731, 0.8317], ["O", 0.1011, 0.1002, 0.791], ["O", 0.4852, 0.6311, 0.7828], ["Hf", 0.9917, 0.1745, 0.7529], ["O", 0.1874, 0.8913, 0.5265], ["O", 0.5492, 0.6461, 0.9767], ["Hf", 0.7532, 0.8143, 0.5629], ["Be", 0.5964, 0.6602, 0.5376], ["O", 0.9025, 0.4107, 0.872], ["Be", 0.4744, 0.4083, 0.711], ["O", 0.9149, 0.0023, 0.8266], ["Hf", 0.6203, 0.1011, 0.5665], ["O", 0.5288, 0.873, 0.7529], ["Hf", 0.8668, 0.0565, 0.8849], ["O", 0.2584, 0.9283, 0.6619], ["O", 0.0287, 0.0685, 0.5141], ["Be", 0.721, 0.4808, 0.5936], ["Hf", 0.4316, 0.6508, 0.9241], ["O", 0.474, 0.7168, 0.679], ["O", 0.0855, 0.747, 0.588], ["O", 0.2099, 0.2104, 0.5347], ["O", 0.6584, 0.2234, 0.9889], ["Hf", 0.5827, 0.6216, 0.64], ["O", 0.1193, 0.8932, 0.7847], ["O", 0.0187, 0.2598, 0.6253], ["O", 0.179, 0.0444, 0.8714], ["Be", 0.8436, 0.372, 0.7179], ["Hf", 0.3476, 0.7578, 0.6349], ["O", 0.7026, 0.4522, 0.8424], ["O", 0.2365, 0.471, 0.5687], ["O", 0.9891, 0.9957, 0.9196], ["O", 0.7041, 0.7, 0.515], ["Hf", 0.4092, 0.4822, 0.5659], ["O", 0.8593, 0.4132, 0.7649], ["O", 0.5364, 0.5262, 0.9035], ["O", 0.4103, 0.8603, 0.9773], ["O", 0.0607, 0.8094, 0.8751], ["Be", 0.7844, 0.212, 0.6588], ["Hf", 0.091, 0.5744, 0.5643], ["Be", 0.4641, 0.9096, 0.9347], ["O", 0.9166, 0.2698, 0.942], ["Hf", 0.356, 0.0382, 0.6285], ["O", 0.0511, 0.852, 0.6981], ["Be", 0.407, 0.5408, 0.7611], ["O", 0.0409, 0.9708, 0.5981], ["O", 0.138, 0.1542, 0.9518], ["O", 0.0426, 0.7133, 0.956], ["O", 0.6049, 0.2205, 0.6889], ["O", 0.6986, 0.9637, 0.5797], ["O", 0.0281, 0.3189, 0.7227], ["O", 0.0896, 0.0847, 0.7017], ["O", 0.0928, 0.5241, 0.7066], ["Hf", 0.4358, 0.3736, 0.9155], ["Hf", 0.0308, 0.0981, 0.6422], ["Be", 0.9908, 0.3598, 0.9099], ["O", 0.5005, 0.1501, 0.7591], ["Hf", 0.549, 0.5411, 0.836], ["O", 0.3353, 0.0103, 0.5661], ["Hf", 0.8189, 0.3274, 0.8217], ["O", 0.8571, 0.1012, 0.6488], ["Hf", 0.1561, 0.0418, 0.5526], ["Be", 0.3266, 0.3521, 0.6494], ["O", 0.8721, 0.8, 0.606], ["Hf", 0.6773, 0.1731, 0.7473], ["Be", 0.4446, 0.1512, 0.8959], ["O", 0.8858, 0.6752, 0.6794], ["Hf", 0.7257, 0.2539, 0.9326], ["O", 0.4595, 0.0168, 0.9072], ["O", 0.3895, 0.3975, 0.5042], ["Hf", 0.0579, 0.6764, 0.6819], ["O", 0.1088, 0.2973, 0.8869], ["O", 0.8508, 0.8757, 0.5061], ["O", 0.6567, 0.0132, 0.6749], ["O", 0.6753, 0.661, 0.8453], ["Hf", 0.5556, 0.8709, 0.6862], ["O", 0.5232, 0.8047, 0.914], ["O", 0.4355, 0.13, 0.8422], ["O", 0.5472, 0.0612, 0.5146], ["O", 0.5125, 0.14, 0.6177], ["Be", 0.9397, 0.9114, 0.7129], ["Be", 0.8386, 0.5616, 0.6619], ["O", 0.4086, 0.3223, 0.6841], ["Be", 0.9977, 0.3996, 0.7676], ["O", 0.3016, 0.046, 0.7545], ["Be", 0.2589, 0.6888, 0.7253], ["Be", 0.1562, 0.5518, 0.7508], ["O", 0.2299, 0.6981, 0.6742], ["O", 0.8066, 0.4149, 0.5679], ["O", 0.3916, 0.8701, 0.497]]}, "structure_after_r2scan": {"lattice_angstrom": [[11.782, 0.0, 0.0], [0.0, 11.782, 0.0], [0.0, 0.0, 31.18]], "sites_fractional": [["Ga", 0.9609, 0.9682, 0.4775], ["In", 0.2726, 0.2717, 0.4767], ["Ga", 0.9719, 0.4953, 0.4675], ["In", 0.2549, 0.7604, 0.4727], ["Ga", 0.4784, 0.9818, 0.4715], ["In", 0.7708, 0.2566, 0.4748], ["Ga", 0.4825, 0.4911, 0.4707], ["In", 0.7645, 0.7642, 0.4584], ["As", 0.1173, 0.3763, 0.4294], ["As", 0.3776, 0.1251, 0.4268], ["As", 0.1018, 0.8677, 0.4273], ["As", 0.3823, 0.6272, 0.4247], ["As", 0.6133, 0.3665, 0.4298], ["As", 0.882, 0.1162, 0.4266], ["As", 0.607, 0.8783, 0.4219], ["As", 0.885, 0.6235, 0.417], ["Ga", 0.0013, 0.2472, 0.3805], ["In", 0.2409, 0.9962, 0.3802], ["Ga", 0.0042, 0.7512, 0.3751], ["In", 0.2474, 0.4984, 0.3787], ["Ga", 0.4977, 0.2461, 0.3791], ["In", 0.7478, 0.0019, 0.3771], ["Ga", 0.4983, 0.7473, 0.3768], ["In", 0.7403, 0.4908, 0.3777], ["As", 0.1151, 0.125, 0.3306], ["As", 0.385, 0.375, 0.3306], ["As", 0.1151, 0.625, 0.3306], ["As", 0.385, 0.875, 0.3306], ["As", 0.6151, 0.125, 0.3306], ["As", 0.885, 0.375, 0.3306], ["As", 0.6151, 0.625, 0.3306], ["As", 0.885, 0.875, 0.3306], ["Ga", 0.0, 0.0, 0.2834], ["In", 0.25, 0.25, 0.2834], ["Ga", 0.0, 0.5, 0.2834], ["In", 0.25, 0.75, 0.2834], ["Ga", 0.5, 0.0, 0.2834], ["In", 0.75, 0.25, 0.2834], ["Ga", 0.5, 0.5, 0.2834], ["In", 0.75, 0.75, 0.2834], ["As", 0.1151, 0.375, 0.2362], ["As", 0.385, 0.125, 0.2362], ["As", 0.1151, 0.875, 0.2362], ["As", 0.385, 0.625, 0.2362], ["As", 0.6151, 0.375, 0.2362], ["As", 0.885, 0.125, 0.2362], ["As", 0.6151, 0.875, 0.2362], ["As", 0.885, 0.625, 0.2362], ["Ga", 0.0, 0.25, 0.1889], ["In", 0.25, 0.0, 0.1889], ["Ga", 0.0, 0.75, 0.1889], ["In", 0.25, 0.5, 0.1889], ["Ga", 0.5, 0.25, 0.1889], ["In", 0.75, 0.0, 0.1889], ["Ga", 0.5, 0.75, 0.1889], ["In", 0.75, 0.5, 0.1889], ["As", 0.1151, 0.125, 0.1417], ["As", 0.385, 0.375, 0.1417], ["As", 0.1151, 0.625, 0.1417], ["As", 0.385, 0.875, 0.1417], ["As", 0.6151, 0.125, 0.1417], ["As", 0.885, 0.375, 0.1417], ["As", 0.6151, 0.625, 0.1417], ["As", 0.885, 0.875, 0.1417], ["Ga", 0.0025, 0.0023, 0.0947], ["In", 0.2494, 0.2466, 0.0917], ["Ga", 0.0008, 0.4935, 0.0907], ["In", 0.2433, 0.7536, 0.0966], ["Ga", 0.5022, 0.9995, 0.0947], ["In", 0.7586, 0.2483, 0.0919], ["Ga", 0.4953, 0.5071, 0.0986], ["In", 0.7555, 0.7446, 0.0944], ["As", 0.1187, 0.3634, 0.0374], ["As", 0.3903, 0.1177, 0.0451], ["As", 0.1202, 0.8826, 0.0478], ["As", 0.3762, 0.6249, 0.0519], ["As", 0.6251, 0.4007, 0.0555], ["As", 0.9038, 0.1267, 0.0434], ["As", 0.6315, 0.8859, 0.0484], ["As", 0.8734, 0.612, 0.0431], ["Ga", 0.0244, 0.2191, 0.9839], ["In", 0.2741, 0.9722, 0.9956], ["Ga", 0.986, 0.7611, 0.0102], ["In", 0.2985, 0.4582, 0.003], ["Ga", 0.5265, 0.257, 0.0152], ["In", 0.7798, 0.9922, 0.9971], ["Ga", 0.4983, 0.761, 0.014], ["In", 0.6933, 0.5384, 0.9924], ["O", 0.7921, 0.2028, 0.8719], ["Be", 0.2824, 0.6346, 0.8566], ["O", 0.7655, 0.6946, 0.9226], ["O", 0.8909, 0.3754, 0.4903], ["O", 0.6484, 0.2784, 0.7956], ["O", 0.4617, 0.0302, 0.6896], ["O", 0.7216, 0.2418, 0.618], ["O", 0.7086, 0.0038, 0.7752], ["Hf", 0.6647, 0.7956, 0.8813], ["O", 0.5954, 0.4308, 0.5936], ["O", 0.4415, 0.8741, 0.6357], ["O", 0.127, 0.6827, 0.7484], ["O", 0.4347, 0.3487, 0.9812], ["Be", 0.0251, 0.9726, 0.7976], ["Be", 0.92, 0.4201, 0.5385], ["O", 0.8818, 0.4284, 0.6789], ["Be", 0.5733, 0.0762, 0.6659], ["O", 0.6744, 0.7345, 0.6743], ["Be", 0.0144, 0.8308, 0.5956], ["Be", 0.1966, 0.7613, 0.5554], ["Be", 0.84, 0.0227, 0.7891], ["O", 0.043, 0.5452, 0.6289], ["O", 0.2473, 0.7268, 0.8223], ["Be", 0.3388, 0.8802, 0.5424], ["O", 0.1861, 0.6563, 0.5216], ["Hf", 0.9256, 0.7919, 0.9183], ["Be", 0.7759, 0.2783, 0.5749], ["Hf", 0.0502, 0.3992, 0.6664], ["O", 0.2099, 0.9304, 0.9365], ["Be", 0.4685, 0.9847, 0.8562], ["Hf", 0.4722, 0.2704, 0.8019], ["O", 0.5728, 0.899, 0.8358], ["O", 0.4281, 0.5801, 0.6113], ["O", 0.8231, 0.2313, 0.7107], ["O", 0.1986, 0.1258, 0.612], ["O", 0.5651, 0.4455, 0.679], ["O", 0.8011, 0.8923, 0.887], ["Hf", 0.4095, 0.7795, 0.7954], ["Be", 0.8027, 0.754, 0.6797], ["Hf", 0.2125, 0.8596, 0.877], ["Be", 0.123, 0.031, 0.9227], ["Hf", 0.1014, 0.5969, 0.9113], ["O", 0.9644, 0.555, 0.5236], ["Hf", 0.5599, 0.3033, 0.6386], ["O", 0.3548, 0.9199, 0.8357], ["O", 0.7392, 0.1991, 0.5378], ["O", 0.4241, 0.6506, 0.8573], ["Be", 0.7852, 0.9715, 0.6647], ["O", 0.2666, 0.705, 0.9057], ["O", 0.8803, 0.8495, 0.9794], ["O", 0.3105, 0.8061, 0.7452], ["Hf", 0.2665, 0.0851, 0.8183], ["O", 0.4037, 0.3217, 0.6047], ["Be", 0.2013, 0.2235, 0.915], ["O", 0.2987, 0.5691, 0.7437], ["O", 0.7523, 0.5463, 0.63], ["O", 0.7432, 0.4367, 0.9394], ["O", 0.335, 0.5077, 0.9395], ["Be", 0.1544, 0.7575, 0.7876], ["Be", 0.4256, 0.0738, 0.7336], ["Hf", 0.7957, 0.5375, 0.8893], ["O", 0.4576, 0.3936, 0.8469], ["O", 0.7617, 0.0739, 0.9384], ["O", 0.3262, 0.7692, 0.5711], ["O", 0.9448, 0.6266, 0.8873], ["O", 0.625, 0.696, 0.5855], ["O", 0.8386, 0.1654, 0.7868], ["O", 0.5586, 0.2447, 0.9101], ["O", 0.2113, 0.3513, 0.6466], ["O", 0.3344, 0.2337, 0.9069], ["O", 0.4579, 0.4064, 0.7583], ["O", 0.0438, 0.3865, 0.5587], ["O", 0.1065, 0.4683, 0.7848], ["O", 0.2048, 0.5225, 0.8619], ["Hf", 0.1803, 0.9534, 0.7276], ["Hf", 0.1678, 0.2989, 0.5845], ["O", 0.8381, 0.875, 0.6899], ["O", 0.9361, 0.9891, 0.7532], ["Be", 0.6114, 0.9249, 0.7884], ["O", 0.5157, 0.5608, 0.5235], ["O", 0.014, 0.2886, 0.8067], ["O", 0.2817, 0.2595, 0.8105], ["O", 0.0565, 0.4597, 0.9369], ["Hf", 0.1602, 0.3688, 0.8328], ["O", 0.1123, 0.0855, 0.7858], ["O", 0.4894, 0.621, 0.783], ["Hf", 0.9914, 0.1712, 0.7536], ["O", 0.1927, 0.8776, 0.528], ["O", 0.5491, 0.6442, 0.9774], ["Hf", 0.7633, 0.802, 0.5605], ["Be", 0.6035, 0.6474, 0.5395], ["O", 0.9077, 0.4064, 0.8732], ["Be", 0.4777, 0.387, 0.71], ["O", 0.9215, 0.997, 0.829], ["Hf", 0.6263, 0.0909, 0.5649], ["O", 0.534, 0.8618, 0.7556], ["Hf", 0.8709, 0.0509, 0.8871], ["O", 0.2467, 0.9571, 0.6699], ["O", 0.0373, 0.0582, 0.5135], ["Be", 0.729, 0.4611, 0.5946], ["Hf", 0.434, 0.6452, 0.9247], ["O", 0.473, 0.6943, 0.6783], ["O", 0.1055, 0.7349, 0.5919], ["O", 0.2177, 0.2015, 0.5342], ["O", 0.6606, 0.2164, 0.9898], ["Hf", 0.5913, 0.6005, 0.6419], ["O", 0.1203, 0.8821, 0.7906], ["O", 0.022, 0.2507, 0.6254], ["O", 0.1792, 0.0393, 0.8704], ["Be", 0.8602, 0.3589, 0.7195], ["Hf", 0.3532, 0.7261, 0.6311], ["O", 0.7085, 0.4489, 0.8429], ["O", 0.2442, 0.4599, 0.57], ["O", 0.9942, 0.9916, 0.9211], ["O", 0.7029, 0.6931, 0.5132], ["Hf", 0.4168, 0.4601, 0.5651], ["O", 0.8671, 0.4029, 0.7668], ["O", 0.5407, 0.5217, 0.9044], ["O", 0.4134, 0.8624, 0.9788], ["O", 0.0622, 0.7986, 0.8778], ["Be", 0.7742, 0.1883, 0.6635], ["Hf", 0.0961, 0.563, 0.5645], ["Be", 0.4665, 0.9068, 0.9357], ["O", 0.9222, 0.2652, 0.9426], ["Hf", 0.3572, 0.0284, 0.6314], ["O", 0.0538, 0.8488, 0.7004], ["Be", 0.412, 0.5331, 0.7593], ["O", 0.0519, 0.9611, 0.5982], ["O", 0.1447, 0.148, 0.9521], ["O", 0.0456, 0.7085, 0.9584], ["O", 0.6363, 0.184, 0.6855], ["O", 0.6974, 0.9487, 0.5737], ["O", 0.0328, 0.3163, 0.7247], ["O", 0.0808, 0.0899, 0.7022], ["O", 0.1034, 0.5194, 0.7055], ["Hf", 0.4412, 0.3684, 0.9158], ["Hf", 0.0312, 0.0892, 0.6418], ["Be", 0.9967, 0.3565, 0.9113], ["O", 0.5104, 0.1489, 0.7574], ["Hf", 0.5541, 0.5375, 0.8366], ["O", 0.3382, 0.9931, 0.5695], ["Hf", 0.8231, 0.3229, 0.8239], ["O", 0.8566, 0.0781, 0.6521], ["Hf", 0.1637, 0.0316, 0.5527], ["Be", 0.3354, 0.3274, 0.6491], ["O", 0.8907, 0.7936, 0.5978], ["Hf", 0.6869, 0.1647, 0.7502], ["Be", 0.45, 0.1466, 0.8963], ["O", 0.8901, 0.6577, 0.6833], ["Hf", 0.7303, 0.2488, 0.9342], ["O", 0.4636, 0.0132, 0.9077], ["O", 0.3912, 0.3894, 0.5027], ["Hf", 0.0634, 0.6727, 0.6819], ["O", 0.1141, 0.2946, 0.8884], ["O", 0.8535, 0.8694, 0.5029], ["O", 0.6552, 0.9709, 0.6657], ["O", 0.6782, 0.658, 0.8473], ["Hf", 0.5463, 0.8501, 0.689], ["O", 0.5238, 0.8006, 0.9149], ["O", 0.4421, 0.1236, 0.8418], ["O", 0.5435, 0.0658, 0.5139], ["O", 0.5197, 0.1217, 0.618], ["Be", 0.9415, 0.9012, 0.7161], ["Be", 0.8484, 0.5453, 0.6624], ["O", 0.4198, 0.293, 0.6835], ["Be", 0.0055, 0.3919, 0.7693], ["O", 0.3147, 0.0418, 0.7565], ["Be", 0.2622, 0.6895, 0.7254], ["Be", 0.1625, 0.5468, 0.7503], ["O", 0.2338, 0.6994, 0.6741], ["O", 0.8161, 0.3986, 0.5686], ["O", 0.3931, 0.8689, 0.4958]]}, "definitions": "The barrier for holes is the channel's valence edge less the insulator's, and that for electrons is the insulator's conduction edge less the channel's. By our own rule, the glass's valence edge passes over one filled level for every 20 anions, which in oxides usually puts it 0.2 to 0.7 eV under the highest, and with nitrogen can put it further. Its conduction edge passes over up to as many empty levels that are spread over fewer than ten atoms.", "run_times": ["r²SCAN and HSE06 on the channel's crystal in our DFT code (8 atoms): 279 s on 16 vCPUs (AMD EPYC).", "melt, quench and vibrations of the glass with PET-MAD, 6 runs (115 atoms): 3,082 to 3,896 s each on 4 vCPUs (AMD EPYC).", "r²SCAN relaxation of the glass in our DFT code, 6 runs (115 atoms): 161 to 520 s each on 16 vCPUs (AMD EPYC, Intel Xeon).", "levels of the glass in our DFT code, once with HSE06 and twice with dielectric-dependent PBE0, 6 runs (115 atoms): 367 to 739 s each on 16 vCPUs (AMD EPYC, Intel Xeon).", "melt and quench of the insulator on the channel with PET-MAD, 10 runs (260 atoms): 1,056 to 2,362 s each on 16 vCPUs (AMD EPYC).", "r²SCAN relaxation of the stack in our DFT code, 10 runs (260 atoms): 331 to 962 s each on 16 vCPUs (AMD EPYC, Intel Xeon)."]}